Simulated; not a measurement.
{"material": "amorphous Ta₂O₅ on InGaAs₂", "family": "amorphous insulators on silicon, germanium and other cubic channels", "design": {"channel": "InGaAs2", "host": "Ta", "guest": null, "share": 0.2, "nitrogen": 0}, "what": "one periodic stack of amorphous Ta₂O₅ and InGaAs₂(001), with two interfaces", "formula": "Ga24In24Ta38As40O107", "method": "A stack is periodic, with two abrupt interfaces on InGaAs₂(001), and has no native oxide, interlayer, hydrogen or fixed charge. Both of the channel's faces end in Ga and In. The insulator has just enough extra anions to take the electrons of the faces' cut bonds. The channel is an unstrained, ordered cell of eight atoms, and not a random alloy. The insulator was melted and quenched between the faces by the learned potential PET-MAD, with every mass set to 25 u, under restraints that keep the channel whole, its back bonds free of anions, the anions apart and the film unpolarised. Then r²SCAN relaxed it for up to about eight steps at one k-point, with the channel's inner planes held, and lined up the two sides by the potentials at their atoms. The insulator's edges are medians over 6 cells of the glass alone, which PET-MAD quenched and r²SCAN relaxed. They are from PBE0 with 1/ε∞ of exact exchange, in one snapshot of PET-MAD's zero-point and 300 K vibrations. The channel's edges are HSE06's at r²SCAN's lattice, with the valence edge raised as spin–orbit coupling raises r²SCAN's. The code is our DFT code, but for the channel's lattice and spin–orbit shift and the glass's ε∞, which are VASP's.", "check_against_measurements": {"summary": "This method failed its check, against internal photoemission from one group on 12 channels and photoemission from seven groups on silicon. Between channels, a change in the insulator's conduction edge over the channel's valence edge was 0.68 eV off (root mean square), where 0.5 was allowed and predicting no change gives 0.70. A change of insulator was 0.69 eV off for electrons, against 0.64, and 0.87 for holes, against 0.92. Without silica, both were about twice as far off as predicting no change. Against internal photoemission, the conduction edges of insulators other than silica lay 0.5 eV too low on silicon, on average, and 0.5 eV too high on germanium. Barriers for holes were 0.7 eV too high on average, and Al₂O₃'s and HfO₂'s on silicon 0.9 to 2.3 eV too high. Nine of the alloy channels weren't compared, SiGe among them. The channel's gap, which the barrier for electrons subtracts, is unchecked, as are the density, the permittivity and the bonds.", "properties": {}}, "caveats": ["The potential feels no long-range field, and it sets where the ions near the interface end up, and so the interface's dipole. Melting eight pairs again in r²SCAN moved their mean barriers by up to 0.7 eV, and the standard errors leave that out.", "A stack has a gap if r²SCAN gives it over 0.3 eV at its one k-point. The others are averaged in, and the mean is unsound if they are the majority.", "By our own rule, a cell is partly crystallised if its cations' strongest Bragg peak is over half a perfect crystal's. Glassy ones have 0.15 to 0.4 of it, and some lie between.", "The hybrid's gaps of these glasses can miss those of real films by about 2 eV either way. Silica's is 9.9 eV against a measured 8.9 (Afanas'ev and Stesmans, 2000)."], "this_stack": {"electron_barrier_ev": 2.2, "hole_barrier_ev": 2.959, "r2scan_gap_at_one_k_point_ev": 1.2}, "mean_of_all_stacks": {"electron_barrier_ev": 2.095, "hole_barrier_ev": 3.063, "percent_with_a_gap": 100.0}, "partly_crystallised": false, "strongest_bragg_peak_of_the_cations": 0.251, "mean_atom_of_the_channel_faces": {"bonds_to_insulator_anions": 2.375, "bonds_to_insulator_cations": 0.062, "bonds_along_the_face": 0.0, "share_with_under_four_bonds": 0.062}, "largest_force_left_ev_angstrom": 0.095, "quench_ps": 13.8, "structure_from_learned_potential": {"lattice_angstrom": [[11.782, 0.0, 0.0], [0.0, 11.782, 0.0], [0.0, 0.0, 32.767]], "sites_fractional": [["Ga", 0.0039, 0.9981, 0.4428], ["In", 0.2111, 0.1975, 0.4628], ["Ga", 0.0153, 0.5394, 0.4481], ["In", 0.2527, 0.7262, 0.457], ["Ga", 0.4747, 0.9729, 0.44], ["In", 0.7636, 0.2439, 0.4559], ["Ga", 0.5234, 0.5432, 0.4452], ["In", 0.7787, 0.7662, 0.4625], ["As", 0.1118, 0.3694, 0.4086], ["As", 0.3743, 0.1315, 0.4074], ["As", 0.1253, 0.8649, 0.404], ["As", 0.38, 0.6256, 0.4023], ["As", 0.616, 0.3735, 0.4125], ["As", 0.8791, 0.1256, 0.4026], ["As", 0.6241, 0.8626, 0.4072], ["As", 0.877, 0.6375, 0.4051], ["Ga", 0.001, 0.2567, 0.3602], ["In", 0.2495, 0.0006, 0.3601], ["Ga", 0.0024, 0.7535, 0.3596], ["In", 0.2411, 0.4874, 0.3606], ["Ga", 0.495, 0.251, 0.362], ["In", 0.7443, 0.9964, 0.3596], ["Ga", 0.5023, 0.7517, 0.3591], ["In", 0.748, 0.4972, 0.3615], ["As", 0.1151, 0.125, 0.3146], ["As", 0.385, 0.375, 0.3146], ["As", 0.1151, 0.625, 0.3146], ["As", 0.385, 0.875, 0.3146], ["As", 0.6151, 0.125, 0.3146], ["As", 0.885, 0.375, 0.3146], ["As", 0.6151, 0.625, 0.3146], ["As", 0.885, 0.875, 0.3146], ["Ga", 0.0, 0.0, 0.2697], ["In", 0.25, 0.25, 0.2697], ["Ga", 0.0, 0.5, 0.2697], ["In", 0.25, 0.75, 0.2697], ["Ga", 0.5, 0.0, 0.2697], ["In", 0.75, 0.25, 0.2697], ["Ga", 0.5, 0.5, 0.2697], ["In", 0.75, 0.75, 0.2697], ["As", 0.1151, 0.375, 0.2247], ["As", 0.385, 0.125, 0.2247], ["As", 0.1151, 0.875, 0.2247], ["As", 0.385, 0.625, 0.2247], ["As", 0.6151, 0.375, 0.2247], ["As", 0.885, 0.125, 0.2247], ["As", 0.6151, 0.875, 0.2247], ["As", 0.885, 0.625, 0.2247], ["Ga", 0.0, 0.25, 0.1798], ["In", 0.25, 0.0, 0.1798], ["Ga", 0.0, 0.75, 0.1798], ["In", 0.25, 0.5, 0.1798], ["Ga", 0.5, 0.25, 0.1798], ["In", 0.75, 0.0, 0.1798], ["Ga", 0.5, 0.75, 0.1798], ["In", 0.75, 0.5, 0.1798], ["As", 0.1151, 0.125, 0.1348], ["As", 0.385, 0.375, 0.1348], ["As", 0.1151, 0.625, 0.1348], ["As", 0.385, 0.875, 0.1348], ["As", 0.6151, 0.125, 0.1348], ["As", 0.885, 0.375, 0.1348], ["As", 0.6151, 0.625, 0.1348], ["As", 0.885, 0.875, 0.1348], ["Ga", 0.0042, 0.999, 0.092], ["In", 0.258, 0.2441, 0.0898], ["Ga", 0.9992, 0.4996, 0.0902], ["In", 0.2475, 0.748, 0.0894], ["Ga", 0.5029, 0.0056, 0.0901], ["In", 0.7449, 0.2582, 0.0883], ["Ga", 0.493, 0.5075, 0.0898], ["In", 0.7468, 0.7537, 0.0922], ["As", 0.1221, 0.3726, 0.0468], ["As", 0.4032, 0.1353, 0.0424], ["As", 0.1212, 0.8828, 0.0457], ["As", 0.3708, 0.6208, 0.0406], ["As", 0.6208, 0.4048, 0.0456], ["As", 0.8919, 0.1242, 0.0485], ["As", 0.6213, 0.8836, 0.047], ["As", 0.8761, 0.6272, 0.0481], ["Ga", 0.0472, 0.2086, 0.0091], ["In", 0.287, 0.9866, 0.0016], ["Ga", 0.9725, 0.7725, 0.0107], ["In", 0.245, 0.4752, 0.9915], ["Ga", 0.4983, 0.2969, 0.0012], ["In", 0.7687, 0.9962, 0.0023], ["Ga", 0.5011, 0.7543, 0.0068], ["In", 0.7465, 0.5313, 0.9927], ["Ta", 0.8296, 0.1117, 0.8949], ["O", 0.1077, 0.8237, 0.7018], ["O", 0.3344, 0.8126, 0.8684], ["O", 0.7173, 0.1062, 0.4947], ["O", 0.5673, 0.0483, 0.5739], ["Ta", 0.9279, 0.9932, 0.5875], ["O", 0.3536, 0.6023, 0.8158], ["O", 0.1424, 0.673, 0.8832], ["Ta", 0.3528, 0.3433, 0.9082], ["O", 0.8039, 0.0766, 0.9502], ["Ta", 0.9632, 0.8994, 0.6929], ["O", 0.0975, 0.9408, 0.9317], ["Ta", 0.8225, 0.8019, 0.9198], ["O", 0.8383, 0.2837, 0.9127], ["O", 0.1345, 0.2797, 0.6357], ["O", 0.103, 0.1928, 0.7155], ["O", 0.856, 0.5901, 0.7235], ["O", 0.8156, 0.8303, 0.6925], ["O", 0.9959, 0.5179, 0.6558], ["O", 0.808, 0.3656, 0.4978], ["Ta", 0.5625, 0.7084, 0.5401], ["O", 0.6709, 0.491, 0.5575], ["Ta", 0.9125, 0.4555, 0.6986], ["Ta", 0.6609, 0.3085, 0.9141], ["O", 0.4562, 0.8213, 0.5416], ["O", 0.2983, 0.9647, 0.5762], ["O", 0.0811, 0.3246, 0.8778], ["O", 0.8134, 0.6293, 0.5041], ["O", 0.4507, 0.0178, 0.6545], ["O", 0.0391, 0.2436, 0.9538], ["O", 0.5054, 0.3273, 0.894], ["O", 0.3056, 0.3135, 0.8491], ["O", 0.5536, 0.5723, 0.8633], ["O", 0.657, 0.2815, 0.807], ["O", 0.3093, 0.6394, 0.6955], ["Ta", 0.0297, 0.1849, 0.6602], ["O", 0.5236, 0.9346, 0.8936], ["O", 0.0067, 0.4139, 0.7422], ["Ta", 0.6194, 0.6272, 0.9176], ["O", 0.4824, 0.5966, 0.5664], ["O", 0.6717, 0.9093, 0.6419], ["O", 0.0515, 0.1623, 0.8071], ["O", 0.4396, 0.3637, 0.5929], ["O", 0.1217, 0.4624, 0.9438], ["O", 0.6695, 0.2164, 0.7325], ["O", 0.97, 0.5016, 0.8921], ["Ta", 0.7826, 0.8624, 0.7587], ["O", 0.8588, 0.8487, 0.9759], ["O", 0.6608, 0.7327, 0.5879], ["O", 0.9225, 0.2964, 0.6763], ["O", 0.9436, 0.8969, 0.6318], ["Ta", 0.4361, 0.6955, 0.8507], ["O", 0.2937, 0.0812, 0.5049], ["O", 0.7065, 0.4163, 0.8696], ["O", 0.2027, 0.8409, 0.5123], ["O", 0.6452, 0.4771, 0.9405], ["O", 0.6107, 0.2571, 0.9656], ["Ta", 0.037, 0.2582, 0.76], ["O", 0.2626, 0.7789, 0.9434], ["O", 0.8745, 0.688, 0.6235], ["O", 0.2564, 0.23, 0.926], ["O", 0.6532, 0.3859, 0.6323], ["Ta", 0.6874, 0.5898, 0.7302], ["O", 0.4928, 0.348, 0.6945], ["O", 0.07, 0.6875, 0.4727], ["O", 0.1971, 0.0978, 0.8697], ["O", 0.2974, 0.4268, 0.6566], ["O", 0.3159, 0.4585, 0.7451], ["Ta", 0.13, 0.517, 0.883], ["Ta", 0.6402, 0.3023, 0.6861], ["Ta", 0.0111, 0.5967, 0.602], ["O", 0.1835, 0.3134, 0.7876], ["O", 0.67, 0.1667, 0.8906], ["Ta", 0.741, 0.7536, 0.6386], ["O", 0.3636, 0.8752, 0.4628], ["O", 0.4711, 0.7075, 0.9122], ["O", 0.9528, 0.0523, 0.6918], ["Ta", 0.2167, 0.7469, 0.6709], ["O", 0.4355, 0.872, 0.978], ["O", 0.9517, 0.1358, 0.61], ["Ta", 0.159, 0.2308, 0.8424], ["O", 0.8877, 0.4296, 0.9754], ["O", 0.9264, 0.8767, 0.4799], ["O", 0.9067, 0.4914, 0.5764], ["O", 0.761, 0.8493, 0.8143], ["O", 0.6544, 0.1651, 0.6518], ["O", 0.8792, 0.2217, 0.7639], ["O", 0.3057, 0.8635, 0.6534], ["O", 0.3023, 0.0066, 0.9348], ["O", 0.486, 0.5457, 0.6461], ["O", 0.3881, 0.3753, 0.9689], ["Ta", 0.1366, 0.1019, 0.9263], ["Ta", 0.1838, 0.4665, 0.52], ["O", 0.7818, 0.9873, 0.567], ["O", 0.1296, 0.6965, 0.6292], ["Ta", 0.1138, 0.7823, 0.9256], ["Ta", 0.2825, 0.3226, 0.613], ["Ta", 0.74, 0.1545, 0.7855], ["O", 0.0315, 0.4759, 0.4997], ["O", 0.9405, 0.877, 0.7517], ["Ta", 0.3897, 0.8776, 0.9198], ["O", 0.692, 0.5209, 0.7853], ["O", 0.1494, 0.0494, 0.6466], ["Ta", 0.4026, 0.4973, 0.6945], ["Ta", 0.0432, 0.8037, 0.5134], ["O", 0.7715, 0.9456, 0.8892], ["O", 0.1505, 0.1016, 0.9879], ["O", 0.9564, 0.7876, 0.895], ["O", 0.2655, 0.5898, 0.5016], ["O", 0.6846, 0.7585, 0.8881], ["O", 0.6273, 0.039, 0.8192], ["O", 0.9991, 0.7158, 0.5565], ["O", 0.5318, 0.5511, 0.7263], ["O", 0.0505, 0.7055, 0.9688], ["O", 0.678, 0.8424, 0.511], ["Ta", 0.6181, 0.4298, 0.8231], ["O", 0.571, 0.6344, 0.4869], ["O", 0.7384, 0.0107, 0.7526], ["O", 0.1307, 0.5332, 0.5745], ["O", 0.0698, 0.1034, 0.4739], ["O", 0.991, 0.1061, 0.8985], ["O", 0.7865, 0.6494, 0.9374], ["O", 0.2955, 0.4896, 0.8993], ["Ta", 0.3413, 0.9414, 0.5178], ["Ta", 0.966, 0.3789, 0.9316], ["O", 0.6777, 0.7392, 0.7487], ["Ta", 0.5889, 0.0366, 0.6302], ["O", 0.8258, 0.1254, 0.8345], ["Ta", 0.6379, 0.9119, 0.85], ["Ta", 0.8102, 0.4923, 0.531], ["Ta", 0.5495, 0.4705, 0.601], ["O", 0.0303, 0.9459, 0.5492], ["O", 0.5344, 0.7963, 0.8255], ["Ta", 0.651, 0.9973, 0.5253], ["O", 0.4623, 0.4127, 0.8093], ["Ta", 0.3056, 0.443, 0.8008], ["O", 0.3345, 0.173, 0.6202], ["O", 0.2436, 0.3566, 0.4854], ["O", 0.1663, 0.4968, 0.8282], ["O", 0.7427, 0.4246, 0.7047], ["O", 0.6778, 0.6479, 0.672], ["O", 0.5997, 0.673, 0.9748], ["Ta", 0.2944, 0.0176, 0.6285], ["O", 0.2266, 0.3513, 0.5623], ["O", 0.5053, 0.0039, 0.4976]]}, "structure_after_r2scan": {"lattice_angstrom": [[11.782, 0.0, 0.0], [0.0, 11.782, 0.0], [0.0, 0.0, 32.767]], "sites_fractional": [["Ga", 0.0065, 0.9896, 0.4421], ["In", 0.2181, 0.1872, 0.4628], ["Ga", 0.0215, 0.5302, 0.4455], ["In", 0.2551, 0.7166, 0.4546], ["Ga", 0.4754, 0.965, 0.438], ["In", 0.7643, 0.2353, 0.4524], ["Ga", 0.5219, 0.5345, 0.4439], ["In", 0.7813, 0.7557, 0.4605], ["As", 0.114, 0.3629, 0.4076], ["As", 0.3777, 0.1265, 0.4068], ["As", 0.1271, 0.8588, 0.4031], ["As", 0.3828, 0.6203, 0.4], ["As", 0.615, 0.3672, 0.4113], ["As", 0.884, 0.1196, 0.4011], ["As", 0.6255, 0.8558, 0.4061], ["As", 0.8807, 0.631, 0.4038], ["Ga", 0.0012, 0.2547, 0.3593], ["In", 0.2486, 0.999, 0.36], ["Ga", 0.0016, 0.7515, 0.3589], ["In", 0.2396, 0.485, 0.3601], ["Ga", 0.4947, 0.2483, 0.3612], ["In", 0.7432, 0.9944, 0.3596], ["Ga", 0.5019, 0.7503, 0.3585], ["In", 0.7467, 0.4955, 0.3615], ["As", 0.1151, 0.125, 0.3146], ["As", 0.385, 0.375, 0.3146], ["As", 0.1151, 0.625, 0.3146], ["As", 0.385, 0.875, 0.3146], ["As", 0.6151, 0.125, 0.3146], ["As", 0.885, 0.375, 0.3146], ["As", 0.6151, 0.625, 0.3146], ["As", 0.885, 0.875, 0.3146], ["Ga", 0.0, 0.0, 0.2697], ["In", 0.25, 0.25, 0.2697], ["Ga", 0.0, 0.5, 0.2697], ["In", 0.25, 0.75, 0.2697], ["Ga", 0.5, 0.0, 0.2697], ["In", 0.75, 0.25, 0.2697], ["Ga", 0.5, 0.5, 0.2697], ["In", 0.75, 0.75, 0.2697], ["As", 0.1151, 0.375, 0.2247], ["As", 0.385, 0.125, 0.2247], ["As", 0.1151, 0.875, 0.2247], ["As", 0.385, 0.625, 0.2247], ["As", 0.6151, 0.375, 0.2247], ["As", 0.885, 0.125, 0.2247], ["As", 0.6151, 0.875, 0.2247], ["As", 0.885, 0.625, 0.2247], ["Ga", 0.0, 0.25, 0.1798], ["In", 0.25, 0.0, 0.1798], ["Ga", 0.0, 0.75, 0.1798], ["In", 0.25, 0.5, 0.1798], ["Ga", 0.5, 0.25, 0.1798], ["In", 0.75, 0.0, 0.1798], ["Ga", 0.5, 0.75, 0.1798], ["In", 0.75, 0.5, 0.1798], ["As", 0.1151, 0.125, 0.1348], ["As", 0.385, 0.375, 0.1348], ["As", 0.1151, 0.625, 0.1348], ["As", 0.385, 0.875, 0.1348], ["As", 0.6151, 0.125, 0.1348], ["As", 0.885, 0.375, 0.1348], ["As", 0.6151, 0.625, 0.1348], ["As", 0.885, 0.875, 0.1348], ["Ga", 0.004, 0.9985, 0.0916], ["In", 0.2574, 0.2446, 0.0894], ["Ga", 0.9997, 0.4986, 0.09], ["In", 0.2479, 0.7467, 0.0887], ["Ga", 0.5023, 0.0043, 0.0899], ["In", 0.7459, 0.2568, 0.0884], ["Ga", 0.4933, 0.5065, 0.0896], ["In", 0.7475, 0.7527, 0.0918], ["As", 0.1185, 0.3694, 0.0453], ["As", 0.4017, 0.1326, 0.0415], ["As", 0.1189, 0.8802, 0.0444], ["As", 0.3698, 0.6165, 0.0394], ["As", 0.6201, 0.4016, 0.045], ["As", 0.8901, 0.1221, 0.0474], ["As", 0.619, 0.8805, 0.0459], ["As", 0.8749, 0.6232, 0.0471], ["Ga", 0.045, 0.2044, 0.0076], ["In", 0.2837, 0.9836, 0.0003], ["Ga", 0.9707, 0.7684, 0.0094], ["In", 0.2426, 0.4715, 0.9902], ["Ga", 0.4969, 0.2925, 0.0007], ["In", 0.7676, 0.992, 0.0014], ["Ga", 0.5002, 0.7497, 0.0056], ["In", 0.7419, 0.5296, 0.9917], ["Ta", 0.8258, 0.1073, 0.8931], ["O", 0.0968, 0.8028, 0.6977], ["O", 0.332, 0.8078, 0.8662], ["O", 0.7144, 0.093, 0.4881], ["O", 0.5723, 0.0405, 0.5707], ["Ta", 0.9275, 0.9789, 0.5854], ["O", 0.3535, 0.5935, 0.8139], ["O", 0.1384, 0.6652, 0.8821], ["Ta", 0.3513, 0.3366, 0.9079], ["O", 0.8036, 0.0675, 0.948], ["Ta", 0.9566, 0.885, 0.6915], ["O", 0.0929, 0.9357, 0.9304], ["Ta", 0.8192, 0.7995, 0.9183], ["O", 0.8349, 0.2781, 0.9114], ["O", 0.1333, 0.2651, 0.6329], ["O", 0.1001, 0.1785, 0.7136], ["O", 0.8555, 0.5798, 0.7182], ["O", 0.8088, 0.817, 0.6914], ["O", 0.9998, 0.4993, 0.6527], ["O", 0.8095, 0.3543, 0.4948], ["Ta", 0.5674, 0.6978, 0.5383], ["O", 0.6667, 0.4768, 0.5544], ["Ta", 0.9125, 0.4423, 0.6957], ["Ta", 0.6587, 0.3042, 0.9132], ["O", 0.4632, 0.8128, 0.5396], ["O", 0.2963, 0.9446, 0.5742], ["O", 0.0798, 0.3182, 0.8756], ["O", 0.8114, 0.6152, 0.5016], ["O", 0.4497, 0.0038, 0.6503], ["O", 0.0337, 0.2372, 0.9519], ["O", 0.5032, 0.3214, 0.8928], ["O", 0.3046, 0.3065, 0.8473], ["O", 0.5552, 0.5692, 0.8607], ["O", 0.6598, 0.2772, 0.8033], ["O", 0.3042, 0.6209, 0.6933], ["Ta", 0.0277, 0.1718, 0.6579], ["O", 0.5179, 0.9319, 0.8907], ["O", 0.0046, 0.402, 0.7398], ["Ta", 0.617, 0.6229, 0.9157], ["O", 0.4831, 0.5899, 0.5647], ["O", 0.6748, 0.8996, 0.6363], ["O", 0.051, 0.1535, 0.8054], ["O", 0.4361, 0.3549, 0.5893], ["O", 0.1183, 0.4547, 0.9421], ["O", 0.6658, 0.2055, 0.7303], ["O", 0.966, 0.4931, 0.8897], ["Ta", 0.7753, 0.8527, 0.757], ["O", 0.8553, 0.8433, 0.9744], ["O", 0.6711, 0.7214, 0.5842], ["O", 0.9192, 0.2831, 0.6725], ["O", 0.9208, 0.8785, 0.6295], ["Ta", 0.4334, 0.6904, 0.8488], ["O", 0.2955, 0.0688, 0.5046], ["O", 0.7051, 0.408, 0.8672], ["O", 0.2058, 0.8278, 0.5093], ["O", 0.6457, 0.4719, 0.938], ["O", 0.608, 0.2523, 0.9645], ["Ta", 0.0353, 0.2463, 0.758], ["O", 0.2584, 0.7751, 0.941], ["O", 0.8784, 0.6664, 0.6216], ["O", 0.2533, 0.2234, 0.924], ["O", 0.6502, 0.3768, 0.63], ["Ta", 0.687, 0.5798, 0.7261], ["O", 0.49, 0.3319, 0.6916], ["O", 0.0732, 0.6767, 0.4694], ["O", 0.1951, 0.0898, 0.8684], ["O", 0.2975, 0.4071, 0.6544], ["O", 0.3179, 0.4442, 0.7441], ["Ta", 0.1264, 0.5094, 0.8814], ["Ta", 0.6386, 0.2903, 0.6837], ["Ta", 0.015, 0.5785, 0.5989], ["O", 0.1821, 0.3044, 0.7858], ["O", 0.6674, 0.1622, 0.889], ["Ta", 0.7503, 0.7444, 0.6356], ["O", 0.3643, 0.8662, 0.4602], ["O", 0.4674, 0.7009, 0.9097], ["O", 0.9499, 0.0381, 0.6873], ["Ta", 0.2129, 0.7298, 0.6686], ["O", 0.4366, 0.865, 0.9749], ["O", 0.9534, 0.1216, 0.6073], ["Ta", 0.1579, 0.2232, 0.8409], ["O", 0.8824, 0.4268, 0.9737], ["O", 0.9312, 0.8651, 0.478], ["O", 0.9092, 0.4772, 0.5724], ["O", 0.7552, 0.8415, 0.8124], ["O", 0.6534, 0.1552, 0.6489], ["O", 0.8775, 0.207, 0.7606], ["O", 0.3004, 0.8482, 0.6522], ["O", 0.2992, 0.0017, 0.9337], ["O", 0.4786, 0.5346, 0.6436], ["O", 0.3853, 0.3698, 0.9676], ["Ta", 0.1314, 0.0964, 0.9247], ["Ta", 0.1903, 0.4538, 0.5173], ["O", 0.7882, 0.9823, 0.5603], ["O", 0.1318, 0.6809, 0.6253], ["Ta", 0.1087, 0.7769, 0.924], ["Ta", 0.2804, 0.306, 0.609], ["Ta", 0.7369, 0.1451, 0.7836], ["O", 0.0413, 0.4623, 0.4962], ["O", 0.9337, 0.8701, 0.7497], ["Ta", 0.3853, 0.8726, 0.9183], ["O", 0.6942, 0.5134, 0.7818], ["O", 0.1483, 0.0355, 0.6438], ["Ta", 0.3981, 0.4809, 0.6923], ["Ta", 0.0463, 0.7902, 0.5115], ["O", 0.7684, 0.9413, 0.8862], ["O", 0.1476, 0.0978, 0.9859], ["O", 0.9528, 0.7837, 0.8932], ["O", 0.2699, 0.5785, 0.499], ["O", 0.6786, 0.7577, 0.8872], ["O", 0.6237, 0.0329, 0.8167], ["O", 0.002, 0.6957, 0.5531], ["O", 0.5338, 0.5352, 0.7213], ["O", 0.048, 0.6996, 0.9672], ["O", 0.6799, 0.8331, 0.5077], ["Ta", 0.6198, 0.425, 0.8204], ["O", 0.5717, 0.6268, 0.4845], ["O", 0.7313, 0.0003, 0.7499], ["O", 0.1372, 0.5129, 0.5728], ["O", 0.0735, 0.097, 0.4717], ["O", 0.9883, 0.1019, 0.8957], ["O", 0.7834, 0.6457, 0.9343], ["O", 0.2923, 0.4816, 0.8979], ["Ta", 0.344, 0.9286, 0.5159], ["Ta", 0.9625, 0.3748, 0.9308], ["O", 0.6728, 0.7275, 0.7458], ["Ta", 0.5893, 0.0259, 0.6271], ["O", 0.8223, 0.119, 0.8325], ["Ta", 0.6323, 0.9066, 0.8487], ["Ta", 0.8068, 0.4789, 0.5287], ["Ta", 0.5458, 0.4609, 0.5991], ["O", 0.0341, 0.9274, 0.5492], ["O", 0.5298, 0.7922, 0.823], ["Ta", 0.6526, 0.9881, 0.5216], ["O", 0.4639, 0.4049, 0.8081], ["Ta", 0.3061, 0.4338, 0.8003], ["O", 0.3308, 0.1569, 0.6147], ["O", 0.2548, 0.3489, 0.4816], ["O", 0.1663, 0.4898, 0.8267], ["O", 0.743, 0.4122, 0.7016], ["O", 0.6787, 0.6402, 0.6678], ["O", 0.5959, 0.6651, 0.9731], ["Ta", 0.2931, 0.0007, 0.626], ["O", 0.2251, 0.3274, 0.5576], ["O", 0.5044, 0.994, 0.4954]]}, "definitions": "The barrier for holes is the channel's valence edge less the insulator's, and that for electrons is the insulator's conduction edge less the channel's. By our own rule, the glass's valence edge passes over one filled level for every 20 anions, which in oxides usually puts it 0.2 to 0.7 eV under the highest, and with nitrogen can put it further. Its conduction edge passes over up to as many empty levels that are spread over fewer than ten atoms.", "run_times": ["r²SCAN and HSE06 on the channel's crystal in our DFT code (8 atoms): 279 s on 16 vCPUs (AMD EPYC).", "melt, quench and vibrations of the glass with PET-MAD, 6 runs (98 atoms): 900 to 1,981 s each on 4 vCPUs (AMD EPYC, Intel Xeon).", "r²SCAN relaxation of the glass in our DFT code, 6 runs (98 atoms): 135 to 507 s each on 16 vCPUs (AMD EPYC, Intel Xeon).", "levels of the glass in our DFT code, once with HSE06 and twice with dielectric-dependent PBE0, 6 runs (98 atoms): 205 to 414 s each on 16 vCPUs (AMD EPYC).", "melt and quench of the insulator on the channel with PET-MAD, 10 runs (233 atoms): 737 to 1,172 s each on 16 vCPUs (AMD EPYC, Intel Xeon).", "r²SCAN relaxation of the stack in our DFT code, 10 runs (233 atoms): 228 to 781 s each on 16 vCPUs (AMD EPYC, Intel Xeon)."]}